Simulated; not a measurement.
{"formula": "Ti2Ni3Cu2", "space_group": "C2/m", "property": "optical response and colour of a metal", "method": {"name": "r²SCAN", "program": "dft", "known_error": "In our tests on 21 metals, its reflectance near 633 nm missed the measured one by 4 percentage points in the median, but by 19 to 28 in copper, TiN and AuAl₂, and in an earlier test by 38 in VN."}, "notes": ["The spectrum is that of independent particles, without local fields or spin–orbit coupling. The free electrons' damping isn't calculated, but taken as 0.1 eV. The transitions between bands are smeared by 0.1 eV, and their lifetimes, which would smooth peaks and dips, are left out.", "A reflectance is a flat surface's at normal incidence, and the colour is that of its mirror reflection in daylight. They and ε are means over polarisations. The film is free-standing and has that mean ε, and the sunlight is AM1.5G. The sphere is far smaller than the wavelength, and a value for a range is a mean over photon energy.", "r²SCAN puts the filled d bands of Cu too high, so any transitions from them begin too low, in a true metal by some tenths of an eV.", "The lowest plasmon is taken as the first energy at which ε₁ rises through zero with an ε₂ under 2, or under 5 if that zero is sharp. The strongest peak of energy loss can lie far higher. Over 8 eV ε₁ often grazes zero, so the plasmon can be many eV wide, and another zero could have counted. Its energy hasn't been tested against measurement."], "structure": {"cell": {"a": 8.216, "b": 3.551, "c": 5.853, "beta": 96.76}, "sites": [["Ti", "4i", 0.4214, 0, 0.2587], ["Ni", "2a", 0, 0, 0], ["Ni", "4i", 0.2878, 0, 0.8595], ["Cu", "4i", 0.1423, 0, 0.4269]], "relaxed_in": "r²SCAN", "starting_structure": "a calculated one from the Alexandria database"}, "values": {"unscreened_plasma_energy_of_free_electrons_eV": 3.37, "least_unscreened_plasma_energy_over_polarisations_eV": 2.72, "polarisation_of_plasmon_and_onset": "in the direction in which the crystal conducts best", "lowest_plasmon_eV": 13.03, "interband_onset_eV": null, "reflectance_percent": {"450 nm": 55, "550 nm": 58, "633 nm": 56, "650 nm": 56}, "permittivity_at_633_nm": {"ε1": 11, "ε2": 30}, "interband_ε2": {"0.5 eV": 26, "0.75 eV": 31, "1 eV": 32, "1.25 eV": 29, "1.5 eV": 29, "2 eV": 30, "3 eV": 23, "5 eV": 8.6}, "colour_CIELAB": {"L*": 80, "a*": -2, "b*": 1, "C*": 2}, "sunlight_absorbed_by_an_opaque_piece_percent": 43, "daylight_through_a_10_nm_film_percent": 14, "width_of_hyperbolic_range_eV": 0.0, "absorption_of_a_small_sphere_in_water_um2_per_um3": {"400 to 700 nm": 9.5, "700 to 1350 nm": 3.5}, "mean_interband_ε2_from_800_to_2500_nm": 30}, "ground_state": {"method": "r²SCAN", "program": "dft", "energy_above_hull_meV_per_atom": 19, "magnetic_order": "none"}, "notes_on_the_results": {"notes": ["The free electrons' plasma energy is 3.37 eV (3.9 along b, 3.4 at 32° from c and 2.7 at 25° from a). The plasmon is given for light polarised in the direction in which the crystal conducts best. That polarisation's ε₁ first rises through zero at 0.58 eV, but with an ε₂ of 37 that is too damped to count as a plasmon. The lowest zero that is sharp, or has little loss, is the plasmon at 13.03 eV.", "Up to 8 eV, the mean ε₂ of the transitions between bands has a local peak of 32 at 0.9 eV. For light polarised in the direction in which the crystal conducts best, the ε₂ of the transitions between bands is already over 1 at 0.3 eV, the lowest energy that is looked at, so no onset is given. A clear window, in which it stays under 1 just above the plasmon, is looked for only where the plasmon lies under 5 eV.", "At 633 nm, depending on the polarisation, the reflectance runs from 55 to 58%, a contrast of 3 points.", "The absorption of a small sphere of it in water has no strong, clear peak between 0.5 and 5 eV, but rises to 57 μm² per μm³ by 5 eV. The sphere's plasmon needs ε₁ near −3.5 and a small ε₂.", "From 2.36 eV to 3.13 eV, ε₁ is negative for one polarisation and positive for another, and that is the widest of several such stretches. But to count as hyperbolic it has to be larger in size than ε₂ in both, and no such range is 0.05 eV wide. Within that stretch it comes nearest at 2.91 eV, where ε is −3.9 + 26i at 16° from c and 3.4 + 23i at 22° from a."]}, "run_times": {"this_property": ["r²SCAN single point with independent-particle optics (7 atoms, 768 k-points, 192-point k-mesh for the optics, 112 bands, k·p interpolation between the k-points): 1.9 min on 4 vCPUs (AMD EPYC)."]}}